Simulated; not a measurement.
{"formula": "Na2S", "space_group": "Fm-3m", "property": "the elastic constants, and the bulk, shear and Young's moduli", "method": {"name": "small strains, starting from the crystal as relaxed in MS2", "program": "VASP 6.6.1", "run_in": "MS2", "as_run": ["VASP strained the relaxed crystal, in MS2."], "in_general": "The cell is strained slightly along each independent direction, its atoms are relaxed, and the elastic constants are read from the stresses, in the ground state's own method and magnetic order. The moduli are Hill's means for a dense polycrystal at 0 K. They say how a perfect crystal gives at first, and nothing of when it yields or breaks. Our DFT code, VASP or ABINIT gives the forces and stresses, and our own scripts fit the constants to them. Outside our DFT code they also relax the atoms, and they correct VASP's stress for its cutoff."}, "notes": ["VASP strained the relaxed crystal, in MS2."], "values": {"bulk_modulus_in_GPa": 31, "shear_modulus_in_GPa": 20, "Young's_modulus_in_GPa": 50}, "structure": {"cell": {"a": 6.481}, "sites": [["Na", "8c", 0.25, 0.25, 0.25], ["S", "4a", 0, 0, 0]], "relaxed_in": "MS2", "starting_structure": "a measured one from the Crystallography Open Database"}, "notes_on_the_results": {"notes": ["Elastic constants in GPa (atoms relaxed under strains of about 1%): C₁₁ = 57.4, C₁₂ = 17.1, C₄₄ = 20.4.", "A polycrystal, by Hill's mean: bulk modulus 30.5 GPa, shear modulus 20.3 GPa, Young's modulus 49.8 GPa, Poisson's ratio 0.23."]}, "run_times": {"this_calculation": ["The learned potential PET-OMat, finite-difference Hessian to precondition DFT's relaxation, 2 runs (3 atoms): 11 to 13 s each on 4 vCPUs (AMD EPYC).", "VASP, MS2 relaxation in a fixed cell for the elastic constants, 2 runs (3 atoms, 7×7×7 k-mesh, 2 steps): 98 s to 1.7 min each on 4 vCPUs (AMD EPYC).", "Together these used 15 vCPU-minutes."]}}